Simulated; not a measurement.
{"formula": "Ca3Zn3Te2O12", "space_group": "Ia-3d", "property": "lattice thermal conductivity", "of": {"temperature_K": 600}, "method": {"name": "the phonons' Boltzmann equation with three-phonon, four-phonon and isotope scattering, and wave-like tunnelling between branches, on forces from r²SCAN", "program": "The DFT code, phono3py 4.13 and FourPhonon 1.3, with our own scripts for the force constants", "known_error": "In our test of r²SCAN near 300 K on 7 crystals with such strongly damped phonons, it was typically a factor of 1.4 from the measured value, and mostly too low."}, "notes": ["The conductivity is a mean over directions, for the perfect lattice as it is at 0 K, whether or not that survives to this temperature.", "The force constants were fitted to the forces in 18 randomly displaced supercells, with Born charges found by perturbation theory with r²SCAN.", "The strongest bonds set the cubic forces' share, which says little of a loosely held atom.", "The carriers' medians are weighted by the heat that each mode carries, and that of the free path needn't be the product of the other two. These medians follow whichever modes still carry the heat, so more scattering can raise them.", "Branches are counted from the lowest at each wavevector.", "The phonons' mesh has 125 wavevectors, and a listed mode's share of the heat is that of all its equivalent wavevectors together. The modes nearest Γ also stand for the longer waves that the mesh misses, so their shares, and those of the lowest frequencies, depend on the mesh.", "Tunnelling between branches is in the conductivity, and is left out of the shares of the heat and of the medians.", "Wavevectors q are in the reciprocal axes of the conventional cell.", "The values leave out spin–orbit coupling.", "The remaining notes are on the crystal's structure and ground state.", "The gap in r²SCAN is typically 20 to 30% too narrow, by our tests."], "caution": "Some of these results are doubtful; see the notes after them.", "values": {"conductivity_W_per_m_K": 2.4, "isotopically_pure_conductivity_W_per_m_K": 2.5, "conductivity_in_100_nm_grains_W_per_m_K": 1.9, "frequency_below_which_heat_is_carried_in_100_nm_grains_cm-1": {"50%": 53, "90%": 136}, "percent_of_heat_by_the_lowest_three_branches_in_100_nm_grains": 69, "lattice_thermal_diffusivity_mm2_per_s": 0.79, "isochoric_heat_capacity_MJ_per_m3_K": 3.09, "heat_carriers": {"median_free_path_nm": 30, "median_speed_km_per_s": 3.2, "median_lifetime_ps": 8.6, "percent_of_heat_capacity_that_carries_half_the_heat": 0.22}, "frequency_below_which_heat_is_carried_cm-1": {"50%": 46, "90%": 113}, "percent_of_heat_by_frequency_cm-1": {"0 to 40": 30, "40 to 60": 37, "60 to 80": 13, "80 to 100": 7, "100 to 120": 4, "120 to 140": 3, "140 to 160": 1, "160 to 180": 1, "180 to 200": 1, "over 200": 4}, "percent_of_heat_by_branch": {"1": 37, "2": 19, "3": 23, "4": 2, "5": 1, "6": 1, "7 to 240": 17}, "modes_that_carry_the_most_heat": [{"branch": 1, "at": "q = (1/5, 1/5, 0)", "equivalent_wavevectors": 12, "frequency_cm-1": 26, "speed_km_per_s": 3.3, "lifetime_ps": 41, "percent_of_heat": 20.4}, {"branch": 3, "at": "q = (1/5, 1/5, 0)", "equivalent_wavevectors": 12, "frequency_cm-1": 47, "speed_km_per_s": 6.1, "lifetime_ps": 9.3, "percent_of_heat": 15.5}, {"branch": 2, "at": "q = (2/5, 1/5, 1/5)", "equivalent_wavevectors": 24, "frequency_cm-1": 44, "speed_km_per_s": 3.2, "lifetime_ps": 10, "percent_of_heat": 7.3}, {"branch": 1, "at": "q = (2/5, 1/5, 1/5)", "equivalent_wavevectors": 24, "frequency_cm-1": 44, "speed_km_per_s": 3.2, "lifetime_ps": 6.4, "percent_of_heat": 4.4}, {"branch": 1, "at": "q = (2/5, 0, 0)", "equivalent_wavevectors": 6, "frequency_cm-1": 36, "speed_km_per_s": 3.2, "lifetime_ps": 21, "percent_of_heat": 4.0}, {"branch": 2, "at": "q = (2/5, 0, 0)", "equivalent_wavevectors": 6, "frequency_cm-1": 36, "speed_km_per_s": 3.2, "lifetime_ps": 21, "percent_of_heat": 4.0}, {"branch": 1, "at": "q = (3/5, 1/5, 0)", "equivalent_wavevectors": 24, "frequency_cm-1": 54, "speed_km_per_s": 2.8, "lifetime_ps": 8.4, "percent_of_heat": 3.8}, {"branch": 3, "at": "q = (2/5, 1/5, 1/5)", "equivalent_wavevectors": 24, "frequency_cm-1": 78, "speed_km_per_s": 3.9, "lifetime_ps": 3.4, "percent_of_heat": 3.4}], "heat_capacity_weighted_anharmonic_linewidth_percent_of_frequency": 4.6, "cubic_forces_at_classical_thermal_displacements_percent_of_harmonic": 21, "four_phonon_percent_of_heat_carrying_phonons_scattering": 8, "tunnelling_percent_of_conductivity": 35}, "structure": {"cell": {"a": 12.575}, "sites": [["Ca", "24c", 0.125, 0, 0.25], ["Zn", "24d", 0.375, 0, 0.25], ["Te", "16a", 0, 0, 0], ["O", "96h", 0.0268, 0.0499, 0.6429]], "relaxed_in": "r²SCAN", "starting_structure": "a measured one from the Crystallography Open Database"}, "ground_state": {"method": "r²SCAN", "program": "dft", "energy_above_hull_meV_per_atom": 0, "magnetic_order": "none"}, "notes_on_the_results": {"notes": ["The conductivity would be 6% higher without four-phonon scattering, and unchanged in the relaxation-time approximation.", "Our own correction for the longest sound waves, which phono3py's mesh samples poorly, gives 13% of the conductivity.", "The grains' walls are taken to scatter every phonon. The conductivity in grains includes 0.84 W/(m K) of tunnelling, which was calculated again with the walls' scattering added to the modes' widths.", "Tunnelling isn't calculated again for the mean values without four-phonon scattering and with one isotope of each element, but is held at 0.84 W/(m K).", "By the fitted force constants, the lowest optical mode at Γ is 83 cm⁻¹, with 38% of its kinetic energy on Te, 36% on Zn and 17% on O; and the lowest mode of the waves that double the cell, at N, is 59 cm⁻¹, moving the atoms mostly across the wavevector, with 34% of its kinetic energy on Te, 33% on Zn, 22% on O and 11% on Ca. A mode can be low because its atoms are heavy, so these shares needn't show which atom is held most loosely.", "At 600 K its phonons are strongly damped. Heat then also shifts their frequencies, which is left out, and can change the value by a third or more.", "A separate calculation of its harmonic spectrum, by frozen waves, found no imaginary mode at its own wavevectors."]}, "run_times": {"this_property": ["Drawing of randomly displaced supercells: 5 s on 4 vCPUs (Intel Xeon).", "r²SCAN single point, 22 runs: from 31 s (320 atoms, 1 k-point) to 2.0 min (400 atoms, 2 k-points) on 16 vCPUs (AMD EPYC), summing to 22 min.", "r²SCAN DFPT permittivity and Born charges with their ground state (80 atoms, 3×3×3 k-mesh, further k-points of its own for the field's response): 63 s on 16 vCPUs (AMD EPYC).", "phono3py and FourPhonon, phonon Boltzmann transport with three-phonon scattering and randomly sampled four-phonon processes, after a fit of force constants to given forces (80 atoms, 125 three-phonon q-points): 17 min on 16 vCPUs (AMD EPYC).", "Together these used 11 vCPU-hours."]}}